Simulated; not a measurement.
{"formula": "Ca4Te3I2", "space_group": "C2/m", "property": "orbital make-up of the electronic states", "method": {"name": "r²SCAN+rVV10, with Löwdin's projections of the states", "program": "our DFT code", "known_error": "In our tests on 61 crystals, our DFT code and VASP agreed within 0.05 eV on a centre and 1 point on a share nine times in ten, but another choice of orbitals often changes a share by 10 to 60% of itself, and typically moves a centre by 0.1 eV, or by 0.3 for an early metal's d and 0.7 for a metal's p."}, "notes": ["Our DFT code projects the states on free atoms' orbitals, made orthogonal by Löwdin's method, and our own script averages over energy, so counts and shares are approximate.", "A shell's centre is the mean energy of the middle 80% of its filled states, over all its element's atoms, and its marks are the means around their 10% and 90% points. Its count includes its share of the bonds, so a formally empty shell has one too.", "Energies are from the valence-band top, and states are counted down to −17 eV. A shell may have gaps between its marks, so its centre is a mean and needn't be a level. Weight in a distant band can pull a mark far out, and the centre too.", "The shares of the highest filled and the lowest empty state are means over any states that are degenerate with them. Those within 0.3 eV can differ, since a flatter band nearby can outweigh that state.", "The rest of the states lies in shells that aren't named, such as most elements' outer s, or in no orbital, as between the atoms. Most metals' empty p shells aren't projected on, so their neighbours' counts and shares take in part of that weight.", "The empty d shell of Ca is projected on for the shares, and not for the counts.", "The d shell of Ca is wide enough to take in part of the neighbours' states, so its weight in the filled states can be too high.", "These states are calculated without spin–orbit coupling, which would split I 5p and Te 5p.", "The remaining notes are on the crystal's structure and ground state.", "The gap in r²SCAN+rVV10 is typically 20 to 30% too narrow, by our tests.", "With spin–orbit coupling a gap in r²SCAN+rVV10 is usually too narrow, so it needn't be nearer the real one than the gap without."], "values": {"filled_shells": {"Te 5s": {"electrons_per_atom": 1.8, "centre_eV": -9.67, "lower_mark_eV": -10.0, "upper_mark_eV": -9.5}, "Te 5p": {"electrons_per_atom": 5.4, "centre_eV": -1.17, "lower_mark_eV": -2.4, "upper_mark_eV": -0.4}, "I 5p": {"electrons_per_atom": 5.7, "centre_eV": -2.56, "lower_mark_eV": -3.4, "upper_mark_eV": -1.6}}, "shares_within_0.3_eV_of_the_valence_band_top_percent": {"Te 5p": 80, "Ca 3d": 11, "I 5p": 8, "the rest": 2}, "shares_within_0.3_eV_of_the_conduction_band_bottom_percent": {"Ca 3d": 88, "Te 5p": 1, "I 5p": 1, "the rest": 9}, "shares_of_the_highest_filled_state_percent": {"Te 5p": 84, "I 5p": 9, "Ca 3d": 6, "the rest": 1}, "shares_of_the_lowest_empty_state_percent": {"Ca 3d": 89, "I 5p": 1, "the rest": 9}}, "structure": {"cell": {"a": 14.874, "b": 4.466, "c": 11.043, "beta": 119.68}, "sites": [["Ca", "4i", 0.2057, 0, 0.2904], ["Ca", "4i", 0.3936, 0, 0.0941], ["Te", "2a", 0, 0, 0], ["Te", "4i", 0.195, 0, 0.7964], ["I", "4i", 0.3944, 0, 0.6043]], "relaxed_in": "r²SCAN+rVV10", "starting_structure": "a calculated one from the Alexandria database"}, "ground_state": {"method": "r²SCAN+rVV10", "program": "our DFT code", "energy_above_hull_meV_per_atom": 44, "magnetic_order": "none"}, "run_times": {"this_property": ["Our DFT code, r²SCAN+rVV10 single point with density of states, 2 runs (9 atoms, 6×6×6 k-mesh, 14×14×14 k-mesh for the density of states): 1.9 to 2.4 min each on 16 vCPUs (Intel Xeon).", "Of these, the runs added for the analysis of the shells (methods run: r²SCAN+rVV10) used 38 vCPU-minutes.", "Of these, the runs added for the analysis of the band edges (methods run: r²SCAN+rVV10) used 31 vCPU-minutes.", "A calculation may also rest on runs that weren't added for it."]}}